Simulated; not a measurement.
{"formula": "Zn2AlO2N", "space_group": "Cmc2_1", "property": "point defect", "of": {"defect": "C on O's site"}, "method": {"name": "r²SCAN supercell at one k-point, searched from several starting structures in PBEsol, relaxed in VASP, given its energies by single points in our DFT code, corrected for its size, and set against HSE06's band edges", "program": "VASP 6.6.1 for the supercells' structures, with our DFT code for their energies, our DFT code for the band edges and the permittivity, and pydefect 0.10.1 for the correction", "known_error": "Twenty-four acceptors' levels were 0.26 eV from measured ones on average, and mostly too deep; formation energies were 0.5 eV off for Schottky and Frenkel pairs, nearly all in halides, and a like calculation of neutral oxygen vacancies was 0.8 eV off. All those tests but the oxygen vacancies' had VASP's energies for the supercells, and not our DFT code's. The cells weren't relaxed again in our DFT code, which would usually change the energies only slightly. A capture's relaxation and emission peak are more sensitive to that."}, "notes": ["Charges from +4 to −2 were calculated, in a supercell of 72 atoms whose images lie 9.5 Å apart. There, at one mean-value k-point, away from Γ, VASP relaxed 27 defect structures with PBEsol, and then, with r²SCAN, the best at each charge that the defect held. A relaxation stops, often at its first step in the second functional, once it is predicted to gain under 4 meV more in the first or 8 meV in the second, and that gain is counted. One that runs out of steps may have up to 50 meV left. The size correction (after Kumagai and Oba) uses a static permittivity of 8.0 to 10.1 by axis.", "The remaining notes are on the crystal's structure and ground state.", "The gap of an oxide of Zn, Cd, In or tetravalent Sn in r²SCAN is often half the real one."], "caution": "Some of these results are doubtful; see the notes after them.", "values": {"host_band_gap_eV": 3.31, "stable_charges": [4, 3, 0, -1, -2], "further_charges_may_be_stable": true, "transition_levels": [{"charges": "+4/+3", "above_valence_band_eV": 1.19, "below_conduction_band_eV": 2.12}, {"charges": "+3/0", "above_valence_band_eV": 1.46, "below_conduction_band_eV": 1.85}, {"charges": "0/-1", "above_valence_band_eV": 2.27, "below_conduction_band_eV": 1.05}, {"charges": "-1/-2", "above_valence_band_eV": 3.18, "below_conduction_band_eV": 0.13}], "formation_energy_with_fermi_level_at_valence_band_top_eV": {"+4": -0.45, "+3": 0.73, "+2": 2.39, "+1": 3.7, "0": 5.12, "-1": 7.38, "-2": 10.57}, "formation_energy_with_fermi_level_in_mid_gap_eV": 5.12, "growth_for_these_energies": {"chemical_potentials_from_elements_at_0_K_eV": {"C": -0.45, "O": -3.43}, "in_equilibrium_with": ["the phases into which the crystal would decompose, in its place", "elemental Zn", "solid Zn₃N₂ from the Materials Project", "solid ZnAl₂O₄ from the Materials Project", "solid ZnCN₂ from the Materials Project", "solid ZnAlON from OQMD"]}, "unpaired_electrons": {"+4": 0, "+3": 1, "0": 2, "-1": 1, "-2": 0}}, "structure": {"cell": {"a": 9.463, "b": 5.531, "c": 5.169}, "sites": [["Zn", "8b", 0.1594, 0.1751, 0], ["Al", "4a", 0, 0.3406, 0.4963], ["O", "8b", 0.1551, 0.1761, 0.6045], ["N", "4a", 0, 0.3548, 0.1405]], "relaxed_in": "r²SCAN", "starting_structure": "a calculated one from the Alexandria database"}, "ground_state": {"method": "r²SCAN", "program": "our DFT code", "energy_above_hull_meV_per_atom": 10, "magnetic_order": "none"}, "notes_on_the_results": {"notes": ["Aligned by the mean electrostatic potential, HSE06's valence-band top lies 0.75 eV below r²SCAN's, and its conduction-band bottom 0.25 eV above r²SCAN's, whose gap is 2.31 eV with the supercell's settings. Unless it is said below, a deep level stays put while those edges move, so its depth changes by that edge's shift.", "The formation energies and levels are from single points in our DFT code with r²SCAN, at the same k-point, on the structures that VASP relaxed: the perfect cell's and the defect's at charges of +4, +3, +2, +1, 0, −1 and −2, and also as the trapped hole distorts it. The elements' energies are our DFT code's too, as the chemical potentials are. The structures, the spins, the orbitals that decide which states count and the relaxation that follows a capture are VASP's. So are r²SCAN's own gap and band edges above.", "The level (+3/0) takes more than one electron at once (negative U), and there the charge +2 lies 0.19 eV higher and +1 lies 0.04 eV higher.", "At a charge of −2, it has 1 Al at 1.87 Å and 3 Zn at 1.90 to 1.95 Å, where O had 1 Al at 1.81 Å and 3 Zn at 2.01 to 2.04 Å. At a charge of −1, with one unpaired electron and 44% of the atoms' spin on one C, it has 3 Zn at 1.94 Å and 1 Al at 1.94 Å, where O had 1 Al at 1.81 Å and 3 Zn at 2.01 to 2.04 Å. At a charge of 0, with two unpaired electrons and 45% of the atoms' spin on one C, it has 3 Zn at 1.98 to 2.02 Å and 1 Al at 2.01 Å, where O had 1 Al at 1.81 Å and 3 Zn at 2.01 to 2.04 Å. At a charge of +3, with one unpaired electron and 58% of the atoms' spin on one C and one N, it has 1 N at 1.27 Å, where O had 1 Al at 1.81 Å and 3 Zn at 2.01 to 2.04 Å (of which 3 Zn are now 2.26 to 3.86 Å away and 1 Al is now 2.03 Å away), and lies 1.5 Å off the site, and one Al atom has moved 1.0 Å off its site. At a charge of +4, it has 1 N at 1.19 Å, where O had 1 Al at 1.81 Å and 3 Zn at 2.01 to 2.04 Å (of which 3 Zn are now 3.09 to 4.10 Å away and 1 Al is now 2.06 Å away), and lies 1.8 Å off the site, and one Al atom has moved 1.1 Å off its site.", "By these energies the crystal can't form from N₂ and O₂ at 1000 K and 1 bar (−1.03 eV for N and −1.10 eV for O), so, of the growths that its competing phases allow, the one that needs the least of those gases is taken, whether or not it is the best. These energies put the crystal 10 meV per atom above its competing phases of other formulas, which is within the functional's error, so it is taken as level with them, which narrows the chemical potentials' range or fixes them.", "That near the conduction-band bottom, and at so high a charge, (−1/−2) may not lie in the gap at all, given the error of the correction for the cell's size.", "With the Fermi level less than 0.11 eV above the valence-band top its energy is below zero, so it would form until it had pushed the Fermi level back.", "The size correction reaches 3.3 eV, so the energy at a charge of +4 and +3 is less sure. The level (−1/−2) lies inside r²SCAN's own conduction band, and would leave the gap if it moved with that edge to HSE06's. No charge more positive than +4 was calculated, though it may reach one, so a level may be missing, and the formation energy too high. Each charge's spin was chosen at a k-point that splits degenerate levels, and in PBEsol unless another came close there, so a higher one may be the true one. Only the nearest neighbours are listed, so longer bonds may be left out. HSE06 often makes so wide a gap too narrow, by a few tenths of an eV or, in the widest, by over 2 eV, so levels may lie further from one edge or both than is given, and one just inside the true gap may be missed. The edges' error also passes into the formation energies of charged states, and of those with a shallow or localised carrier.", "With two or more holes, this defect may have a lower structure than the search found, since the atoms around it can then bond or move in more ways than were tried. So the values that this is likeliest to change aren't given, and the others are for the structures that were found."]}, "run_times": {"this_property": ["Our DFT code, r²SCAN single point, 10 runs: from 8 s (12 atoms, 72 k-points) to 1.8 min (72 atoms, 1 k-point, spin-polarised) on 4 vCPUs, summing to 11 min.", "Our DFT code, HSE06 single point with band energies (12 atoms, 105 k-points, bands at 4 k-points): 80 s on 16 vCPUs (AMD EPYC).", "Our DFT code, r²SCAN single point with band energies, 2 runs (12 atoms, 126 k-points): 12 s (bands at 16 k-points) and 25 s (bands at 4 k-points) on 4 vCPUs (Intel Xeon).", "Our DFT code, r²SCAN DFPT Γ-point phonons, permittivity and Born charges with their ground state (12 atoms, 120 k-points, further k-points of its own for the field's response): 38 s on 16 vCPUs (AMD EPYC).", "pydefect, finite-size charge corrections, 38 runs: 2 to 4 s each on 4 vCPUs, summing to 80 s.", "Its runs, timed or not, include those on the perfect crystal, and any on an element, but not those behind its hull of competing phases."]}}